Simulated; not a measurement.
{"formula": "LaCu4Au8", "space_group": "I4/mmm", "property": "electric field gradients and quadrupole couplings", "method": {"name": "r²SCAN", "program": "dft", "known_error": "These runs use's own PAW data, which differ from the ground state's."}, "notes": ["The gradients are for atoms at rest. Vzz is the tensor's principal value of largest size. A coupling is the size of eQVzz/h, for the isotope's tabulated quadrupole moment Q (Stone, IAEA, INDC(NDS)-0833, 2021). A site's number counts its element's sites in the structure's order.", "Spin–orbit coupling is left out, which can move the gradients at and beside Au. In our tests it moved some heavy elements' by next to nothing, and Bi's in Bi₂Se₃ by over half."], "caution": "Some of these results are doubtful; see the notes after them.", "values": {"sites": {"La": {"Vzz_1e21_V_per_m2": -0.34, "asymmetry": 0.0, "isotope": "139La", "quadrupole_coupling_size_MHz": 1.68, "highest_NQR_line_MHz": 0.361}, "Cu": {"Vzz_1e21_V_per_m2": 2.97, "asymmetry": 0.56, "isotope": "63Cu", "quadrupole_coupling_size_MHz": 15.8, "highest_NQR_line_MHz": 8.29}, "Au1": {"Vzz_1e21_V_per_m2": 16.9, "asymmetry": 0.28, "Vzz_axis": "at right angles to c (towards a neighbouring Au)", "isotope": "197Au", "quadrupole_coupling_size_MHz": 223, "highest_NQR_line_MHz": 113}, "Au2": {"Vzz_1e21_V_per_m2": -15.6, "asymmetry": 0.2, "Vzz_axis": "at right angles to c", "isotope": "197Au", "quadrupole_coupling_size_MHz": 206, "highest_NQR_line_MHz": 104}}}, "structure": {"cell": {"a": 9.143, "c": 5.293}, "sites": [["La", "2a", 0, 0, 0], ["Cu", "8f", 0.25, 0.25, 0.25], ["Au", "8i", 0.3402, 0, 0], ["Au", "8j", 0.2787, 0.5, 0]], "relaxed_in": "r²SCAN", "starting_structure": "a calculated one from the Alexandria database"}, "ground_state": {"method": "r²SCAN", "program": "dft", "energy_above_hull_meV_per_atom": 0, "magnetic_order": "none"}, "notes_on_the_results": {"notes": ["By Löwdin's projections in the DFT code, Au1's d orbitals hold 9.75 electrons, and dxy + dx²−y² − (dxz + dyz)/2 − dz² is +0.03, with z along the axis of Vzz; Au2's d orbitals hold 9.72 electrons, and dxy + dx²−y² − (dxz + dyz)/2 − dz² is +0.01, with z along the axis of Vzz. These counts move charge from anions to cations, so they compare only between sites with like neighbours, and to about 0.03 electron. A positive imbalance makes Vzz more positive, but uneven p orbitals, which aren't counted, often outweigh it.", "The gradient at Au1 and Au2 is less sure than the known error says. Those of linear gold(I) were 11 to 38% too small, and those of square-planar gold(III) up to 1.9 mm/s off, most of all where the measured one is near zero.", "At La and Cu, a coarser mesh of k-points may change the gradient by up to a quarter, or by 0.04 × 10²¹ V/m² where it is small."]}, "run_times": {"this_property": ["r²SCAN single point with electric field gradients (13 atoms, 864 k-points): 51 s on 4 vCPUs (Intel Xeon).", "r²SCAN single point with electric field gradients on a coarser k-mesh as a check (13 atoms, 384 k-points): 48 s on 4 vCPUs (Intel Xeon).", "r²SCAN single point (13 atoms, 384 k-points): 44 s on 4 vCPUs (AMD EPYC).", "Together these used 9.5 vCPU-minutes."]}}